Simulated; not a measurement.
{"formula": "Ag5SeO6", "space_group": "C2/m", "property": "orbital make-up of the electronic states", "method": {"name": "r²SCAN, with Löwdin's projections of the states", "program": "our DFT code", "known_error": "In our tests on 61 crystals, our DFT code and VASP agreed within 0.05 eV on a centre and 1 point on a share nine times in ten, but another choice of orbitals often changes a share by 10 to 60% of itself, and typically moves a centre by 0.1 eV, or by 0.3 for an early metal's d and 0.7 for a metal's p."}, "notes": ["Our DFT code projects the states on free atoms' orbitals, made orthogonal by Löwdin's method, and our own script averages over energy, so counts and shares are approximate.", "A shell's centre is the mean energy of the middle 80% of its filled states, over all its element's atoms, and its marks are the means around their 10% and 90% points. Its count includes its share of the bonds, so a formally empty shell has one too.", "What a shell has below the lowest energy that is counted, as in the 2s bands of N, O and F, is left out, so its count can be short.", "Energies are from the Fermi level, and states are counted down to −12 eV. A shell may have gaps between its marks, so its centre is a mean and needn't be a level. Weight in a distant band can pull a mark far out, and the centre too.", "Densities of states are of both spins, and are converged to about 5%, except beside narrow peaks and in dips. Those at the Fermi level are averaged over about 0.1 eV, so beside a steep edge they take in its tail.", "The rest of the states lies in shells that aren't named, such as most elements' outer s, or in no orbital, as between the atoms. Most metals' empty p shells aren't projected on, so their neighbours' counts and shares take in part of that weight.", "These states are calculated without spin–orbit coupling, which would split Se 4p."], "caution": "The crystal's structure or ground state is in some doubt; see the notes after the results.", "values": {"filled_shells": {"Ag 4d": {"electrons_per_atom": 9.8, "centre_eV": -2.84, "lower_mark_eV": -4.6, "upper_mark_eV": -1.3}, "Se 4p": {"electrons_per_atom": 1.5, "centre_eV": -7.35, "lower_mark_eV": -7.8, "upper_mark_eV": -3.6}, "O 2p": {"electrons_per_atom": 4.9, "centre_eV": -3.91, "lower_mark_eV": -7.1, "upper_mark_eV": -0.9}}, "states_at_the_fermi_level_per_eV_per_atom": 0.26, "mean_states_per_eV_per_atom_in_ranges_from_the_fermi_level": {"−1.5 to 0 eV": 0.6, "−0.3 to 0 eV": 0.34, "0 to 0.3 eV": 0.26, "0 to 1.5 eV": 0.088}, "shares_at_the_fermi_level_percent": {"O 2p": 56, "Ag 4d": 41, "the rest": 3}, "states_at_the_fermi_level_per_eV_per_atom_of_its_element": {"Ag 4d": 0.26, "Se 4p": 0.007, "O 2p": 0.29}}, "structure": {"cell": {"a": 5.942, "b": 10.026, "c": 5.819, "beta": 116}, "sites": [["Ag", "2a", 0, 0, 0], ["Ag", "4g", 0, 0.3382, 0], ["Ag", "4h", 0, 0.1756, 0.5], ["Se", "2d", 0, 0.5, 0.5], ["O", "4i", 0.2863, 0, 0.6441], ["O", "8j", 0.1909, 0.3704, 0.7271]], "relaxed_in": "r²SCAN", "starting_structure": "a calculated one from the Alexandria database"}, "ground_state": {"method": "r²SCAN", "program": "our DFT code", "energy_above_hull_meV_per_atom": 81, "magnetic_order": "none"}, "notes_on_the_results": {"notes": ["Within 1.5 eV of the Fermi level the density of states, per eV and atom and averaged over about 0.1 eV, is highest (0.98) at the lower end of that range. Within 1.5 eV of the Fermi level it is lowest (0.026) at +0.55 eV.", "The remaining notes are on the crystal's structure and ground state.", "By the formula's charges, there are holes on its Ag or its anions, which r²SCAN may spread too far. So the real crystal may have moments or a gap, as most other salts with such holes do in our calculations."]}, "run_times": {"this_property": ["Our DFT code, r²SCAN single point with density of states (12 atoms, 448 k-points, 2,548-point k-mesh for the density of states): 68 s on 16 vCPUs (Intel Xeon)."]}}